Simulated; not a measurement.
{"formula": "ScZrTiIn", "space_group": "P4/nmm", "property": "relaxed structure and formation energy", "method": {"name": "r²SCAN", "program": "dft", "known_error": "On alloys and other crystals with few anions or none in our tests, it missed measured formation enthalpies by 0.05 eV per atom and volumes by 1.5% on average. Its competing phases and elements may have used any of our builds. Put on one zero, their energies agreed within 0.13 meV per atom in nine of ten, but about one magnetic run in fifty ended in another state."}, "notes": ["A learned potential took the relaxation's first steps, and DFT finished it. No distortion of lower symmetry was looked for, except any that an order of spins or orbitals brings, so the crystal may be unstable against one.", "The hull is built from a list of measured and predicted phases of these elements, in the same method. Most of those were relaxed by a learned potential and then loosely by DFT, which in a few left the potential's cell as it was.", "In our tests the cohesive energies of 22 transition metals missed by 0.4 eV per atom on average, and a compound carries its elements' errors in proportion.", "The states at the Fermi level are averaged over about 0.1 eV.", "Our list of phases has no other structure of this formula, so none was compared.", "r²SCAN can give a metal moments that are too large, or that the real one lacks, and can choose the wrong order."], "caution": "Some of these results are doubtful; see the notes after them.", "values": {"formation_energy_eV_per_atom": -0.216, "energy_above_hull_meV_per_atom": 97, "cohesive_energy_eV_per_atom": 4.42, "band_gap_eV": 0.0, "states_at_fermi_level_per_eV_per_atom": 0.85, "unenhanced_sommerfeld_coefficient_mJ_per_K2_per_mol_of_atoms": 2.0, "density_g_per_cm3": 5.84, "volume_Å3_per_atom": 21.25, "magnetic_order": "antiferromagnetic", "kind_of_order_is_decided_in_this_method": true, "net_moment_μB_per_formula_unit": 0.0, "dimensions_of_bonding": 3, "is_polar": false, "nearest_neighbours_Å": {"Zr–Ti": 3.04, "Sc–Sc": 3.05, "Zr–In": 3.05}, "neighbours": {"Sc": "4 Sc at 3.05 Å, 4 In at 3.23 Å and 4 Zr at 3.25 Å [cuboctahedron]", "Zr": "4 Ti at 3.04 Å, 4 In at 3.05 Å and 4 Sc at 3.25 Å [cuboctahedron]", "Ti": "4 Zr at 3.04 Å, 4 Ti at 3.05 Å and 4 In at 3.06 Å [cuboctahedron]", "In": "4 Zr at 3.05 Å, 4 Ti at 3.06 Å and 4 Sc at 3.23 Å [cuboctahedron]"}, "lowest_mixture_of_other_formulas": [{"formula": "Sc5ZrIn3", "space_group": "P6_3/mcm", "share_of_atoms": 0.45, "formation_energy_eV_per_atom": -0.462, "structure_is_from": "Alexandria"}, {"formula": "Zr3In", "space_group": "Pm-3m", "share_of_atoms": 0.267, "formation_energy_eV_per_atom": -0.298, "structure_is_from": "the Materials Project"}, {"formula": "Ti", "share_of_atoms": 0.15}, {"formula": "Ti3In", "space_group": "I4/mmm", "share_of_atoms": 0.133, "formation_energy_eV_per_atom": -0.197, "structure_is_from": "the Materials Project"}], "energy_above_that_mixture_meV_per_atom": 97}, "structure": {"origin_choice": 2, "cell": {"a": 4.313, "c": 9.139}, "sites": [["Sc", "2a", 0.75, 0.25, 0], ["Zr", "2c", 0.25, 0.25, 0.2654], ["Ti", "2b", 0.75, 0.25, 0.5], ["In", "2c", 0.25, 0.25, 0.7371]], "relaxed_in": "r²SCAN", "before_relaxation": {"source": "a calculated one from the Alexandria database", "space_group": "P4/nmm", "origin_choice": 2, "cell": {"a": 4.317, "c": 9.082}, "sites": [["Sc", "2a", 0.75, 0.25, 0], ["Zr", "2c", 0.25, 0.25, 0.2654], ["Ti", "2b", 0.75, 0.25, 0.5], ["In", "2c", 0.25, 0.25, 0.7361]]}}, "notes_on_the_results": {"notes": ["The formation energy is relative to hcp Sc (ferromagnetic in r²SCAN, unlike the real metal; the moments lower that metal by about 40 meV per Sc atom), ω-Zr (lower in r²SCAN than its usual form), ω-Ti (lower in r²SCAN than its usual form) and tetragonal In.", "In its magnetic order, a distortion strains the crystal by up to 0.7% and shifts atoms by up to 0.03 Å, which is averaged out in the structure that is given."]}, "run_times": {"relaxation_and_ground_state": ["The learned potential PET-MAD, first guess at the structure, which DFT may not use (8 atoms): 13 s on 4 vCPUs (AMD EPYC).", "r²SCAN single point, 14 runs: from 5 s (8 atoms, 192 k-points, light settings) to 93 s (8 atoms, 512 k-points, spin-polarised) on 4 vCPUs, summing to 6.2 min.", "r²SCAN single point, 3 runs (16 atoms, spin-polarised): from 9 s (100 k-points, light settings) to 27 s (256 k-points) on 16 vCPUs (AMD EPYC), summing to 49 s.", "r²SCAN relaxation, 2 runs (8 atoms, 216 k-points): 13 s (5 steps) and 17 s (6 steps) on 4 vCPUs (Intel Xeon).", "r²SCAN relaxation, 2 runs (spin-polarised, 6 steps): 14 s (8 atoms, 216 k-points) and 31 s (16 atoms, 108 k-points) on 16 vCPUs (AMD EPYC).", "r²SCAN single point with band energies (16 atoms, 256 k-points, bands at 206 k-points, spin-polarised): 64 s on 16 vCPUs (AMD EPYC).", "Together these used 70 vCPU-minutes."]}}